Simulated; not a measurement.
{"formula": "SrBi2As2", "space_group": "R-3m", "property": "electric field gradients and quadrupole couplings", "method": {"name": "r²SCAN+rVV10", "program": "dft", "known_error": "In our tests on 74 crystals, 83 quadrupole couplings of various elements lay typically 10% from the measured ones, and within 25% four times in five, though small ones can be far off."}, "notes": ["The gradients are for atoms at rest. Vzz is the tensor's principal value of largest size. A coupling is the size of eQVzz/h, for the isotope's tabulated quadrupole moment Q (Stone, IAEA, INDC(NDS)-0833, 2021, and for Bi arXiv:2503.19488). The gradients are calculated with harder PAW data than usual, which can change the gradients at elements other than Bi by about a tenth.", "Spin–orbit coupling is left out, which can move the gradients at and beside Bi. In our tests it moved some heavy elements' by next to nothing, and Bi's in Bi₂Se₃ by over half."], "caution": "Some of these results are doubtful; see the notes after them.", "values": {"sites": {"Sr": {"Vzz_1e21_V_per_m2": 1.12, "asymmetry": 0.0, "isotope": "87Sr", "quadrupole_coupling_size_MHz": 8.27, "highest_NQR_line_MHz": 1.38}, "Bi": {"Vzz_1e21_V_per_m2": -43.5, "asymmetry": 0.0, "Vzz_axis": "along c", "isotope": "209Bi", "quadrupole_coupling_size_MHz": 444, "highest_NQR_line_MHz": 73.9}, "As": {"Vzz_1e21_V_per_m2": -16.0, "asymmetry": 0.0, "isotope": "75As", "quadrupole_coupling_size_MHz": 121, "highest_NQR_line_MHz": 60.3}}}, "structure": {"cell": {"a": 4.591, "c": 24.702}, "sites": [["Sr", "3a", 0, 0, 0], ["Bi", "6c", 0, 0, 0.2133], ["As", "6c", 0, 0, 0.4082]], "relaxed_in": "r²SCAN+rVV10", "starting_structure": "a calculated one from the Alexandria database"}, "ground_state": {"method": "r²SCAN+rVV10", "program": "dft", "energy_above_hull_meV_per_atom": 138, "magnetic_order": "none"}, "notes_on_the_results": {"notes": ["By Löwdin's projections, Bi's p orbital along the axis of Vzz holds 1.09 electrons, and the two across it 0.88 each on average. These counts move charge from anions to cations, so they compare only between sites with like neighbours, and to about 0.03 electron. In our tests such counts followed large changes of a gradient, but not always those of about 10%.", "At Sr and As, a coarser mesh of k-points may change the gradient by up to a quarter, or by 0.04 × 10²¹ V/m² where it is small."]}, "run_times": {"this_property": ["r²SCAN+rVV10 single point with electric field gradients (5 atoms, 2,916 k-points, 800 eV cutoff): 23 s on 16 vCPUs (AMD EPYC).", "r²SCAN+rVV10 single point with electric field gradients (5 atoms, 1,372 k-points, 800 eV cutoff): 49 s on 4 vCPUs (Intel Xeon).", "r²SCAN+rVV10 single point (5 atoms, 722 k-points): 18 s on 4 vCPUs (AMD EPYC).", "Together these used 11 vCPU-minutes."]}}